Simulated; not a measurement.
{"formula": "YbAgAuSi2", "space_group": "I-4m2", "property": "Bader charges", "method": {"name": "r²SCAN, with Bader's analysis of the density", "program": "our DFT code", "known_error": "In our tests on over 100 crystals, our DFT code's and VASP's mean charges of an element differed by 0.01 e in the median, and by about 0.3 e at most, in perchlorates, where our DFT code's match a calculation with all the electrons."}, "notes": ["A Bader charge is not an oxidation state: in a salt it's usually smaller, and in an alloy it also counts how the atoms share the space.", "Our own script averages the atoms' charges, and gives any maximum of the density on a bond between two like atoms of a non-metal or metalloid to those atoms.", "Electrons between the atoms, as in an electride, count as an atom's unless the density has a maximum there.", "The values leave out spin–orbit coupling.", "The remaining notes are on the crystal's structure and ground state.", "r²SCAN binds trivalent Yb too weakly, by about 0.6 eV for each Yb atom beyond its usual error, and divalent YbCl₂ by 0.4, in our tests against measurement. It also puts Yb's filled 4f levels too high, which narrows the gap of a compound of divalent Yb or closes it."], "caution": "The crystal's structure or ground state is in some doubt; see the notes after the results.", "structure": {"cell": {"a": 4.212, "c": 10.382}, "sites": [["Yb", "2a", 0, 0, 0], ["Ag", "2c", 0, 0.5, 0.25], ["Au", "2d", 0, 0.5, 0.75], ["Si", "4e", 0, 0, 0.3904]], "relaxed_in": "r²SCAN", "starting_structure": "a calculated one from the Open Quantum Materials Database"}, "values": {"mean_charges_e": {"Yb": 1.49, "Ag": -0.29, "Au": -0.96, "Si": -0.12}, "mean_basin_volumes_Å3": {"Yb": 16.2, "Ag": 18.4, "Au": 22.8, "Si": 17.4}}, "ground_state": {"method": "r²SCAN", "program": "our DFT code", "energy_above_hull_meV_per_atom": 23, "magnetic_order": "none"}, "notes_on_the_results": {"notes": ["The remaining notes are on the crystal's structure and ground state.", "Spin–orbit coupling takes the ground state's density of states at the Fermi level from 0.42 to 0.72 per eV per atom. So large a change may come from a sharp peak, and is then unreliable."]}, "run_times": {"this_property": ["Our DFT code, r²SCAN single point with Bader charges (5 atoms, 972 k-points): 45 s on 4 vCPUs (Intel Xeon)."]}}